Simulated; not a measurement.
{"title": "On bare α-MoO₃(010), NbCl₅ hands one Cl to one Mo atom, while the rest of it bonds to an O atom", "sort": "barrier of a ligand's transfer to an oxide", "process": "A model of a step in thermal atomic layer etching. Materials and reagents are varied systematically, so this pair needn't be a known or workable etch.", "equation": "O* + NbCl₅ → O–NbCl₄* + Cl*", "notation": "A star marks what is bound to the surface. Each gas is the one written molecule, though some would condense or form dimers, as those of Al and Ga do strongly.", "surface": "bare α-MoO₃(010). The reacting atom is one of the top Mo atoms, chosen for its low coordination. It starts with 6 O as neighbours. Only paths that hand the ligand to that atom were searched.", "series": [{"series": "On oxides, NbCl₅ hands one Cl to a metal atom, while the rest of it bonds to an O atom", "what_changes": "the surface", "here": "bare α-MoO₃(010)"}, {"series": "On bare α-MoO₃(010), a reagent hands one Cl to one Mo atom, while the rest of it bonds to an O atom", "what_changes": "the reagent", "here": "NbCl₅"}], "method": {"slab": "The slab was cut from the bulk crystal, with one double layer of octahedra, of which the lower Mo and two in three of their O are held. For this record DFT relaxed all but the 27 held atoms of the slab's 72 (Mo₁₈O₅₄), in a periodic cell of 11.04 by 11.71 Å at 90° (1.29 nm²) that is 22.5 Å high.", "dft": "Plane-wave PAW DFT, with a cutoff of 540 eV (around which the plane waves fade out), the Γ point alone, Gaussian smearing of 0.02 eV and a dipole correction. Each gas is one molecule in a box, at the same cutoff. Structures were converged on r²SCAN+rVV10's own forces, to 0.03 eV/Å unless a doubt says otherwise, by our optimiser, in which a learned potential only chooses the next point. Each energy is then a single point with a search for lower electronic states, magnetic ones included. The values in HSE06-D3(BJ), rev-vdW-DF2 and RPBE are such single points on r²SCAN+rVV10's structures, and not those methods' own minima or saddles. RPBE has no dispersion term, so can put a state that dispersion binds, as it does a large adsorbed molecule, far too high.", "search": "Paths were searched with the potential PET-MAD (PET-MAD-S 1.6, learned from r²SCAN without spin), with D3(BJ) added. From 40 choices of reacting atoms it relaxed 262 poses with the bonds half made, tried to climb from 42 of them to saddles, and drove the bonds from 52 other starts, and found 43 paths, repeats included. The choices were of these sorts: Nb goes to a terminal O of the same Mo atom; Nb goes to a bridging O of the same Mo atom; Nb goes to a terminal O that isn't bonded to that Mo atom; Nb goes to a bridging O that isn't bonded to that Mo atom. 2 of the lowest paths were then tried in DFT. The record gives one that runs downhill from the gas if there is one, and otherwise the lowest, preferring those without side reactions. A lower path, or another reaction altogether, may exist. Any barrier between the gas and the path's start wasn't searched for in DFT.", "zero_point_terms": "They are harmonic, from the vibrations of 15 atoms at and around the reacting bonds, with all the others held.", "warnings": "The optimiser's points go through the program's interface for dynamics, which can warn of a trajectory's energy whenever the search jumps to an unrelated structure. A real change of electronic state at a given structure shows against its single point, and is then listed as a doubt."}, "known_errors": ["This sort of step hasn't been checked against measurements on surfaces.", "A search with twice the effort and another seed led DFT to a highest saddle or a product over 0.1 eV lower in 8 of 28 repeated cases (by up to 1.19 eV), and to another sort of outcome in 3. On bare oxides alone, it found a lower one in 4 of 7. A finer k-mesh changed 14 cases' energies by 0.003 eV on average (0.4% of their mean size), and by at most 0.01.", "Molecules and crystals passed our check of the changes between like cases, against measured or tabulated enthalpies, which include the vibrations that these energies lack. r²SCAN+rVV10's mean errors, with their shares of the enthalpies' mean size, were 0.17 eV (5%) for 19 sublimations of halides, 0.10 eV (9%) for 13 gaseous dimers and adducts, 0.31 eV (33%) for 9 gas reactions that each exchange two to four F for Cl (half of it from InF₃ alone) and 0.33 eV (35%) for 4 reactions that form gaseous acetylacetonates. In the first two groups its values mostly lie above the enthalpies. On r²SCAN+rVV10's structures the four shares were 4, 8, 50 and 52% in HSE06-D3(BJ); 11, 10, 39 and 46% in rev-vdW-DF2; 43, 42, 41 and 53% in RPBE; 4, 5, 35 and 24% in ωB97M-V.", "Energies are electronic ones, extrapolated to no smearing, with no zero-point, thermal or entropy terms and no spin–orbit coupling. They hold for this slab and coverage, and the slab's size wasn't varied for this case.", "Products in which the halogen has also taken the site of one of the surface's O weren't sought, so the series leave out the few that turned up. "], "doubts": ["The face's indices are those of the setting Pbnm. The slab is one sheet, which is too thin for a step that removes Mo.", "Some of these results are doubtful; see the notes after them."], "reacting_bonds": {"site_and_mechanism": "Nb goes to a terminal O that isn't bonded to that Mo atom", "bonds_to_form": ["Cl78–Mo55", "Nb73–O66"], "bonds_to_break": ["Nb73–Cl78"]}, "outcome": "No saddle was found. The path rose to a shallow minimum 1.27 eV above its start. So as far as it was followed, the step needs only the rise to the path's end.", "values": [{"quantity": "rise with no saddle", "definition": "The energy of the path's end less that of the path's start. r²SCAN+rVV10 found no saddle on the way. The other methods didn't test for one.", "eV": {"r²SCAN+rVV10": 1.27, "HSE06-D3(BJ)": 1.12, "rev-vdW-DF2": 1.21, "RPBE": 1.33}, "agreement": "The slab's 3 methods with dispersion span 0.15 eV, or 12% of r²SCAN+rVV10's value.", "zero_point_term_to_add_eV": {"r²SCAN+rVV10": 0.0}}, {"quantity": "largest rise", "definition": "Each method's own largest rise from one state to a later one, between the reactants and the products, among the states that it calculated. In r²SCAN+rVV10 it's from the path's start to the path's end.", "eV": {"r²SCAN+rVV10": 1.27, "HSE06-D3(BJ)": 1.12, "rev-vdW-DF2": 1.21, "RPBE": 1.82}, "agreement": "The slab's 3 methods with dispersion span 0.15 eV, or 12% of r²SCAN+rVV10's value.", "zero_point_term_to_add_eV": {"r²SCAN+rVV10": 0.0}}, {"quantity": "adsorption energy", "definition": "The energy of the path's start less that of the reactants apart. It's negative where the gas binds. That state is a chemically bound adduct, with Nb73–O66 formed. Only places near the reacting sites were searched.", "eV": {"r²SCAN+rVV10": -0.82, "HSE06-D3(BJ)": -0.89, "rev-vdW-DF2": -0.65, "RPBE": 0.48}, "agreement": "The slab's 3 methods with dispersion agree on the sign, and span 0.24 eV, or 29% of r²SCAN+rVV10's value. RPBE, without dispersion, has the opposite sign to r²SCAN+rVV10.", "zero_point_term_to_add_eV": {"r²SCAN+rVV10": 0.02}}, {"quantity": "reaction energy", "definition": "The energy of the path's end less that of the reactants apart. It's negative where the step releases energy. The product is the minimum in which this path ends, and may not be the lowest.", "eV": {"r²SCAN+rVV10": 0.44, "HSE06-D3(BJ)": 0.23, "rev-vdW-DF2": 0.57, "RPBE": 1.82}, "agreement": "The slab's 3 methods with dispersion agree on the sign, and span 0.34 eV, or 77% of r²SCAN+rVV10's value. RPBE, without dispersion, has the same sign as r²SCAN+rVV10.", "zero_point_term_to_add_eV": {"r²SCAN+rVV10": 0.03}}, {"quantity": "reaction energy to the lowest product found", "definition": "The same equation's energy, to the lowest product of a separate search over sites and conformers, which a learned potential proposed and DFT relaxed. No path to that product was calculated. This case's series take this value. Its route or site: Nb goes to a bridging O of the same Mo atom. In it O46 is bonded to Mo55 and Nb73; Mo55 is bonded to O64, O46, O48, O43 and Cl77; Nb73 is bonded to O46, O67, Cl74, Cl75, Cl76 and Cl78; Cl77 is bonded to Mo55 and Mo56.", "eV": {"r²SCAN+rVV10": 0.3, "HSE06-D3(BJ)": -0.21, "rev-vdW-DF2": 0.42, "RPBE": 1.62}, "agreement": "The slab's 3 methods with dispersion disagree on the sign, and span 0.63 eV, at least twice the size of r²SCAN+rVV10's value. RPBE, without dispersion, has the same sign as r²SCAN+rVV10."}], "notes": ["HSE06-D3(BJ)'s values are less sure, since the program warned of the surface before the step, the path's start and the path's end (dispersion reference change).", "D3's coefficients for Mo switch near these structures, by a step of about 0.16 eV for each such atom, so HSE06-D3(BJ)'s values, and any that build on them, are less sure."], "states": {"about": "All of these are r²SCAN+rVV10's, unless a key names another method. An atom's number is its place in the cell, and a bonded neighbour is any atom within about 1.3 times the sum of the covalent radii, which at a saddle can be a mere contact. Energies count from the surface before the step, with any arriving gas far away. A slab's gap and edges are those of the whole thin slab at its k-points, surface states and underside included, so they aren't the material's own. Where a molecule has no bound empty level, its LUMO is a state of its box. The dipole is the whole cell's, and is positive where its positive end is on top. A bond is called parted once it's over a fifth longer than at first, so its atoms can still be bonded neighbours.", "in_order": [{"state": "the surface before the step", "is": "a minimum", "bonded_neighbours_Å": {"Mo55": "O64 1.67, O46 1.75, O37 1.93, O43 1.94, O48 2.18, O28 2.40", "O66": "Mo57 1.67"}, "bader_charges_e": {"Mo55": 2.8, "O66": -0.71}, "gap_eV": {"r²SCAN+rVV10": 2.68, "HSE06-D3(BJ)": 3.66}, "band_edges_from_the_vacuum_eV": {"r²SCAN+rVV10": {"highest_filled": -9.24, "lowest_empty": -6.57}, "HSE06-D3(BJ)": {"highest_filled": -9.99, "lowest_empty": -6.33}}, "dipole_e_Å": 0.03}, {"state": "the arriving gas", "is": "a molecule of NbCl₅", "lengths_Å": {"Nb73–Cl78": 2.27}, "bonded_neighbours_Å": {"Nb73": "Cl77 2.27, Cl76 2.27, Cl78 2.27, Cl75 2.32, Cl74 2.32", "Cl78": "Nb73 2.27"}, "bader_charges_e": {"Nb73": 2.41, "Cl78": -0.47}, "homo_lumo_gap_eV": {"r²SCAN+rVV10": 3.18, "HSE06-D3(BJ)": 4.05}}, {"state": "the path's start", "is": "a minimum", "energy_eV": -0.82, "lengths_Å": {"Cl78–Mo55": 4.55, "Nb73–O66": 2.27, "Nb73–Cl78": 2.34}, "bonded_neighbours_Å": {"Mo55": "O64 1.66, O46 1.75, O43 1.93, O37 1.93, O48 2.21, O28 2.40", "O66": "Mo57 1.70, Nb73 2.27", "Nb73": "Cl76 2.25, Cl74 2.33, Cl77 2.33, Cl78 2.34, Cl75 2.34, O66 2.27", "Cl78": "Nb73 2.34"}, "bader_charges_e": {"Mo55": 2.79, "O66": -0.87, "Nb73": 2.48, "Cl78": -0.5, "sum over the atoms from the gas": 0.04}, "gap_eV": {"r²SCAN+rVV10": 1.06, "HSE06-D3(BJ)": 1.84}, "dipole_e_Å": -0.09}, {"state": "the path's end", "is": "a minimum", "energy_eV": 0.44, "lengths_Å": {"Cl78–Mo55": 2.34, "Nb73–O66": 2.04, "Nb73–Cl78": 3.89}, "bonded_neighbours_Å": {"Mo55": "O64 1.67, O46 1.74, O43 1.92, O48 2.44, O37 2.53, Cl78 2.34", "O66": "Mo57 1.79, Nb73 2.04", "Nb73": "O66 2.04, Cl77 2.25, Cl75 2.26, Cl74 2.26, Cl76 2.29", "Cl78": "Mo55 2.34"}, "bader_charges_e": {"Mo55": 2.65, "O66": -1.01, "Nb73": 2.48, "Cl78": -0.5, "sum over the atoms from the gas": 0.26}, "gap_eV": {"r²SCAN+rVV10": 1.95, "HSE06-D3(BJ)": 2.81}, "dipole_e_Å": 0.64, "other_bonds_since_the_reactants": "O28–Mo55 and O37–Mo55 parted"}]}, "structures": {"about": "Positions in Å of the reacting groups and the atoms that hold them, with the vacuum along +z. The minima and saddles are r²SCAN+rVV10's. The slab is periodic in its plane, so two bonded atoms may be printed a cell apart.", "the path's start": "O28 0.91 -0.01 8.18; O37 2.75 -0.01 10.04; O43 -0.92 -0.01 10.05; O46 0.91 2.03 10.28; O48 0.91 -1.90 10.31; Mo55 0.91 0.30 10.56; Mo57 0.91 -3.63 10.51; O64 0.91 0.18 12.22; O66 0.92 -3.79 12.20; Nb73 0.91 -3.76 14.46; Cl74 2.54 -5.39 14.11; Cl75 -0.72 -2.14 14.04; Cl76 0.89 -3.72 16.71; Cl77 -0.71 -5.40 14.09; Cl78 2.53 -2.13 14.04", "the path's end": "O28 0.91 -0.03 8.06; O37 2.80 0.00 10.01; O43 -0.97 -0.05 10.05; O46 1.09 1.95 10.35; O48 0.85 -1.87 10.41; Mo55 0.56 0.46 11.09; Mo57 0.88 -3.57 10.49; O64 -0.36 1.10 12.33; O66 0.76 -3.75 12.26; Nb73 0.27 -3.76 14.24; Cl74 2.50 -3.70 14.58; Cl75 -1.02 -1.95 13.87; Cl76 -0.17 -3.75 16.49; Cl77 -0.72 -5.75 13.90; Cl78 1.88 -0.57 12.72"}, "notes_on_the_results": {"doubts": ["The program warned of the lowest product in HSE06-D3(BJ) (dispersion reference change).", "In the lowest product the slab's own bonds O28–Mo55, O37–Mo55 and O46–Mo56 have also parted, and its energy includes that rebuilding."]}, "run_times": ["search for a molecule's low forms with the learned potential OrbMol-v2 (6 atoms): 24 s on 8 vCPUs (AMD EPYC).", "search for the step's paths with the learned potential PET-MAD and D3(BJ) (78 atoms): 5,322 s on 16 vCPUs (Intel Xeon).", "r²SCAN+rVV10 relaxation, with the learned potential PET-MAD choosing the steps, 9 runs (72 to 78 atoms): 51 to 688 s each on 16 vCPUs (AMD EPYC, Intel Xeon).", "r²SCAN+rVV10 single point, with a search for lower electronic states, 11 runs (72 to 78 atoms): 61 to 264 s each on 16 vCPUs (AMD EPYC, Intel Xeon).", "r²SCAN+rVV10 relaxation of a molecule in the DFT code, with the learned potential PET-MAD choosing the steps (6 atoms): 31 s on 8 vCPUs (AMD EPYC).", "r²SCAN+rVV10 single point of a molecule in the DFT code, with a search for lower electronic states (6 atoms): 42 s on 8 vCPUs (AMD EPYC).", "r²SCAN+rVV10 search for saddles and their ends in the DFT code, with the learned potential PET-MAD choosing the steps (78 atoms): 2,953 s on 16 vCPUs (AMD EPYC).", "search for the lowest product with the learned potential PET-MAD and D3(BJ) (78 atoms): 335 s on 16 vCPUs (AMD EPYC).", "rev-vdW-DF2 single point, with a search for lower electronic states, 2 runs (72 to 78 atoms): 32 to 44 s each on 16 vCPUs (AMD EPYC).", "RPBE single point, with a search for lower electronic states, 2 runs (72 to 78 atoms): 22 to 49 s each on 16 vCPUs (AMD EPYC, Intel Xeon).", "HSE06-D3(BJ) single point, with a search for lower electronic states (78 atoms): 760 s on 16 vCPUs (Intel Xeon).", "ωB97M-V single point, with a search for lower electronic states (78 atoms): 1,353 s on 16 vCPUs (Intel Xeon).", "rev-vdW-DF2 single point of a molecule in the DFT code, with a search for lower electronic states (6 atoms): 33 s on 8 vCPUs (AMD EPYC).", "RPBE single point of a molecule in the DFT code, with a search for lower electronic states (6 atoms): 17 s on 8 vCPUs (Intel Xeon).", "HSE06-D3(BJ) single point of a molecule in the DFT code, with a search for lower electronic states (6 atoms): 39 s on 8 vCPUs (AMD EPYC).", "HSE06-D3(BJ) single point, with a search for lower electronic states (72 atoms): 12 s on one H200.", "rev-vdW-DF2 single points on 2 structures in the DFT code, with a search for lower electronic states (78 atoms): 179 s on 16 vCPUs (Intel Xeon).", "RPBE single points on 2 structures in the DFT code, with a search for lower electronic states (78 atoms): 48 s on 16 vCPUs (AMD EPYC).", "HSE06-D3(BJ) single points on 2 structures in the DFT code, with a search for lower electronic states (78 atoms): 576 s on 16 vCPUs (Intel Xeon).", "r²SCAN+rVV10 force constants by finite differences in the DFT code, 3 runs (72 to 78 atoms): 347 to 727 s each on 16 vCPUs (AMD EPYC, Intel Xeon).", "r²SCAN+rVV10 force constants by finite differences in the DFT code (6 atoms): 117 s on 8 vCPUs (AMD EPYC)."]}